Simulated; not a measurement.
{"formula": "Fe6Si", "space_group": "R-3m", "property": "Bader charges", "method": {"name": "r²SCAN, with Bader's analysis of the density", "program": "our DFT code", "known_error": "In our tests on over 100 crystals, our DFT code's and VASP's mean charges of an element differed by 0.01 e in the median, and by about 0.3 e at most, in perchlorates, where our DFT code's match a calculation with all the electrons."}, "notes": ["Sites are numbered by element in the order of the structure's list, and are given only where an element's atoms differ by 0.05 e or more.", "A Bader charge is not an oxidation state: in a salt it's usually smaller, and in an alloy it also counts how the atoms share the space.", "Our own script averages the atoms' charges, and gives any maximum of the density on a bond between two like atoms of a non-metal or metalloid to those atoms.", "Electrons between the atoms, as in an electride, count as an atom's unless the density has a maximum there.", "The remaining notes are on the crystal's structure and ground state.", "r²SCAN puts the magnetic metals Cr, Fe and Co too low in energy beside many of their compounds, so one that has been made can seem unstable, most of all where that element is among its competing phases.", "r²SCAN can give a metal moments that are too large, or that the real one lacks, and can choose the wrong order."], "structure": {"cell": {"a": 4.026, "c": 17.177}, "sites": [["Fe", "6c", 0, 0, 0.1437], ["Fe", "6c", 0, 0, 0.285], ["Fe", "6c", 0, 0, 0.4267], ["Si", "3a", 0, 0, 0]], "relaxed_in": "r²SCAN", "starting_structure": "a guess, made by putting other elements into another crystal's structure, and relaxing or resizing it with learned potentials"}, "values": {"mean_charges_e": {"Fe": 0.05, "Si": -0.28}, "charges_of_unlike_sites_e": {"Fe1": 0.05, "Fe2": 0.0, "Fe3": 0.1}, "mean_basin_volumes_Å3": {"Fe": 11.2, "Si": 13.4}}, "ground_state": {"method": "r²SCAN", "program": "our DFT code", "energy_above_hull_meV_per_atom": 3, "magnetic_order": "ferromagnetic"}, "run_times": {"this_property": ["Our DFT code, r²SCAN single point with Bader charges (7 atoms, 1,323 k-points, spin-polarised): 37 s on 4 vCPUs (AMD EPYC)."]}}